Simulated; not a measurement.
{"property": "XPS core-level shifts at a defect", "host": "4H-SiC", "formula": "SiC", "space_group": "P6_3mc", "defect": "Mg on a site of Si next to S on a site of C", "symbol": "Mg_Si–S_C(0)", "charge": 0, "series": ["Core-level shifts of Mg in 4H-SiC", "Core-level shifts of S in 4H-SiC", "Core-level shifts of the host's atoms around a guest on a site of Si next to S on a site of C in 4H-SiC"], "method": "Every value is calculated by DFT, and not measured, in the plane-wave PAW program VASP 6.6.1. The cell has 160 sites, on a lattice from r²SCAN in our DFT code, with one mean-value k-point, a cutoff of 410 eV and the PAW files C, Mg_GW, S_GW and Si_GW. The start is the lowest state of this charge in an earlier search of many sites, shapes and spins, in r²SCAN and HSE06. Its relaxation is in the meta-GGA r²SCAN, as a closed shell. That state's bonds, charges and core levels are used to choose at most three atoms, within 5.5 Å of the defect. On that structure, r²SCAN, the screened hybrid HSE06 and the GGA PBEsol give each one's binding energy as the difference of two total energies (ΔSCF), without and with a whole core hole. Its electron leaves the cell, the valence electrons relax, and the atoms and the other core electrons are held. The hole has no spin, and there is no spin–orbit coupling. Such an energy holds a constant of the PAW file, so only its shift is given, from a reference in the same supercell. Our own code aligns each cell with the perfect one by its far atoms' core levels, and takes out the potential of a charged defect's images, as Kumagai and Oba's point charges (Phys. Rev. B 89, 195205) in the crystal's calculated static permittivity. Bader charges are from critic2, with the smooth valence density summed in the whole density's basins, so they can differ from all-electron ones. The warm-ups start from neutral atoms' density, which in a charged cell draws a harmless warning from VASP's mixer (BRMIX).", "definitions": "A positive shift is to a higher binding energy. It's that between two peaks of one sample, with one Fermi level, in the limit of few defects. A defect that moves the Fermi level also moves all the peaks together, which isn't counted. A charged defect's own potential is counted, with no screening by free carriers or by a nearby defect of the other sign. The initial-state part is from the Kohn–Sham core level in the ground state, and the screening part is the rest, which is negative where the electrons screen the hole better than at the reference. The final state is the one that an SCF with a closed shell reached, and there are no satellites, widths or intensities. Few atoms lie beside a dilute defect, so a shift doesn't show that its peak could be seen. A small v is a vacancy.", "lab_check": "This method missed its lab check, whose mark was a mean miss of 25%. On 36 shifts of a host's atom with one or two known bonds changed, r²SCAN's mean miss was 0.63 eV, or 56% of the measured shifts' mean size (59% in HSE06 and 52% in PBEsol). Of the 34 that were measured at 0.3 eV or more, it gave 33 the right sign and 1 almost no shift, but it gave the smaller shift of Si–H in silicon the wrong sign. All are lines of O, C, Si, Ge or As, so no metal's line was checked, and none was measured at a lone defect in a bulk crystal. They are of the same bond at a surface, at an interface or in a film, where its strain, screening and charge differ. Our shift was too large in 13 of the 14 where our defect was charged (mostly O–H), and too small in 15 of the 22 where it was neutral. On 6 shifts between two forms of a guest, mostly in heavily doped or implanted samples, r²SCAN's mean miss was 2.55 eV (89%), with every sign right. Most of that miss is from two shifts in SiO₂ between forms of opposite charge, which it made about 2.5 times too large.", "known_error": "In our tests in r²SCAN, a cell about twice as large moved 35 shifts at 16 charged defects by a mean 0.02 eV (1.5% of their mean size) and at most 0.08, and 12 shifts at 6 neutral ones by a mean 0.04 eV (6%) and at most 0.15, at a deep defect in silicon. A cutoff of 600 eV with harder PAW files for the light elements moved 20 shifts by a mean 0.01 eV (0.7%). Like atoms' core levels in the perfect cells differ by up to 0.04 eV, and mostly by under 0.01, so a shift of under 0.1 eV means little. Searching 61 defects again, with three times the random moves, found a lower state at 7 of their 183 stable charges (4%).", "notes": ["In our test on one pair of gas molecules, the frozen core of this PAW file for Mg made the Mg 2p shift 13% larger than all-electron ΔSCF's in PySCF.", "In our tests on a few gas molecules, the frozen core of this PAW file for S made S 2p shifts about 6% larger than all-electron ΔSCF's in PySCF."], "lines": [{"line": "Mg 2p", "atom": "Mg1", "which": "the defect's own Mg", "neighbours_in_r²SCAN": "4 C at 2.03 to 2.60 Å and 1 S at 2.34 Å", "Bader_charge_in_r²SCAN_e": 1.56, "against": "the line of Mg_Si(-2) in the same crystal", "shift_eV": {"r²SCAN": 1.17, "HSE06": 1.19, "PBEsol": 1.13}, "agreement_between_methods": "The three methods agree on the sign. They span 0.06 eV, or 5% of their mean size.", "parts_in_r²SCAN_eV": {"initial_state": 1.18, "screening": -0.01}, "alignment_and_images_included_in_r²SCAN_eV": 0.74, "reference_sites_in_r²SCAN": [{"neighbours": "4 C at 2.08 to 2.10 Å", "Bader_charge_e": 1.56}]}, {"line": "S 2p", "atom": "S2", "which": "the defect's own S", "neighbours_in_r²SCAN": "3 Si at 2.15 to 2.16 Å and 1 Mg at 2.34 Å", "Bader_charge_in_r²SCAN_e": -1.58, "against": "the line of S_C(+2) in the same crystal", "shift_eV": {"r²SCAN": -1.32, "HSE06": -1.33, "PBEsol": -1.26}, "agreement_between_methods": "The three methods agree on the sign. They span 0.07 eV, or 5% of their mean size.", "parts_in_r²SCAN_eV": {"initial_state": -1.42, "screening": 0.1}, "alignment_and_images_included_in_r²SCAN_eV": -0.71, "reference_sites_in_r²SCAN": [{"neighbours": "4 Si at 2.18 to 2.19 Å", "Bader_charge_e": -1.59}]}, {"line": "C 1s", "atom": "C3", "which": "the C whose bonds the defect changes most, or one of several such, which is on or near a site of its own, 2.0 Å from the nearest part of the defect", "neighbours_in_r²SCAN": "3 Si at 1.81 to 1.83 Å and 1 Mg at 2.03 Å", "Bader_charge_in_r²SCAN_e": -2.75, "against": "the line of C on the same kind of site in the perfect crystal", "shift_eV": {"r²SCAN": -1.29, "HSE06": -1.31, "PBEsol": -1.21}, "shift_from_the_mean_line_of_all_its_sites_eV": {"r²SCAN": -1.32, "HSE06": -1.34, "PBEsol": -1.24}, "agreement_between_methods": "The three methods agree on the sign. They span 0.10 eV, or 8% of their mean size.", "parts_in_r²SCAN_eV": {"initial_state": -1.29, "screening": 0.0}, "alignment_and_images_included_in_r²SCAN_eV": 0.04, "reference_sites_in_r²SCAN": [{"is_this_atom's": true, "share": 0.5, "neighbours": "4 Si at 1.88 to 1.90 Å", "Bader_charge_e": -2.73, "shift_from_the_mean_eV": -0.03}, {"share": 0.5, "neighbours": "4 Si at 1.89 Å", "Bader_charge_e": -2.73, "shift_from_the_mean_eV": 0.03}]}], "structure_in_r²SCAN": {"shape": "One Mg lies 0.50 Å from a 4-fold site of Si, with 4 C at 2.03 to 2.60 Å and 1 S at 2.34 Å. One S lies on a 4-fold site of C, with 3 Si at 2.15 to 2.16 Å and 1 Mg at 2.34 Å. Those two atoms are 2.34 Å apart. The site of Si that holds Mg is of kind 1 of 2, which has 4 C at 1.88 to 1.89 Å in the perfect crystal. The site of C that holds S is of kind 2 of 2, which has 4 Si at 1.89 Å in the perfect crystal.", "largest_force_eV_per_Å": 0.03, "triplet_above_the_closed_shell_at_this_structure_and_k_point_eV": 2.57, "nearest_and_most_shifted_atoms": {"columns": "atom, x, y and z (Å from the defect's middle), Bader charge (e), and initial-state shift (eV; C 1s, Mg 2p, S 2p and Si 2p) from its own site in the perfect crystal, or for one of the defect's own atoms from its reference", "rows": ["Mg1 0.002 0.001 -1.170 +1.56 +1.18", "S2 -0.002 -0.001 1.170 -1.58 -1.42", "C3 -1.747 1.000 -1.381 -2.75 -1.29", "C4 -0.005 -2.014 -1.381 -2.75 -1.29", "C5 1.751 1.010 -1.381 -2.75 -1.25", "Si6 0.000 2.016 1.922 +2.71 +0.63", "Si7 1.747 -1.006 1.923 +2.71 +0.64", "Si8 -1.753 -1.011 1.918 +2.71 +0.64", "C9 -0.001 0.000 -3.775 -2.73 +0.08", "Si10 1.595 0.921 -3.201 +2.73 -0.30", "Si11 -0.002 -1.842 -3.200 +2.73 -0.32", "Si12 -1.598 0.917 -3.201 +2.73 -0.32", "C13 1.553 -2.693 1.210 -2.73 +0.22", "C14 -1.559 2.691 1.209 -2.73 +0.22", "C15 -1.559 -2.700 1.205 -2.73 +0.22", "C16 1.559 2.696 1.210 -2.73 +0.24", "C17 1.560 -0.898 3.766 -2.73 +0.32", "Si18 -0.003 -0.001 4.356 +2.73 +0.40"]}, "references": {"Mg_Si(-2)": "One Mg lies on a 4-fold site of Si, with 4 C at 2.08 to 2.10 Å. The site of Si that holds Mg is of kind 1 of 2, which has 4 C at 1.88 to 1.89 Å in the perfect crystal.", "S_C(+2)": "One S lies on a 4-fold site of C, with 4 Si at 2.18 to 2.19 Å. The site of C that holds S is of kind 1 of 2, which has 4 Si at 1.88 to 1.90 Å in the perfect crystal."}, "primitive_cell_Å": ["3.0779 0.0000 0.0000", "-1.5390 2.6655 0.0000", "0.0000 0.0000 10.0772"], "supercell_matrix": [[0, 4, 0], [2, -1, -1], [-5, -2, 0]], "nearest_image_Å": 12.3}, "run_times": ["r²SCAN relaxation in VASP, with core levels and a triplet's single point, 3 runs (160 atoms): 292 to 731 s each on 16 vCPUs (AMD EPYC).", "r²SCAN relaxation of the perfect cell in VASP, with core levels and Bader charges (160 atoms): 369 s on 16 vCPUs (AMD EPYC).", "r²SCAN single point in VASP, and its Bader charges in critic2, 4 runs (160 atoms): 171 to 278 s each on 16 vCPUs (AMD EPYC).", "r²SCAN single points without a core hole and with each, in VASP, from a semilocal warm-up, 4 runs (160 atoms): 341 to 1,103 s each on 16 vCPUs (AMD EPYC, Intel Xeon).", "HSE06 single point without a core hole, in VASP, from a semilocal warm-up, 4 runs (160 atoms): 607 to 710 s each on 16 vCPUs (AMD EPYC, Intel Xeon).", "HSE06 single point with a core hole, in VASP, from a semilocal warm-up, 7 runs (160 atoms): 454 to 768 s each on 16 vCPUs (AMD EPYC).", "PBEsol single points without a core hole and with each, in VASP, from a semilocal warm-up, 4 runs (160 atoms): 136 to 355 s each on 16 vCPUs (AMD EPYC).", "PBEsol single point without a core hole, in VASP, from a semilocal warm-up (160 atoms): 72 s on 16 vCPUs (AMD EPYC)."]}